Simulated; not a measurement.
{"formula": "Sr2ZnSbO6", "space_group": "R-3", "property": "orbital make-up of the electronic states", "method": {"name": "r²SCAN, with Löwdin's projections of the states", "program": "our DFT code", "known_error": "In our tests on 61 crystals, our DFT code and VASP agreed within 0.05 eV on a centre and 1 point on a share nine times in ten, but another choice of orbitals often changes a share by 10 to 60% of itself, and typically moves a centre by 0.1 eV, or by 0.3 for an early metal's d and 0.7 for a metal's p."}, "notes": ["Our DFT code projects the states on free atoms' orbitals, made orthogonal by Löwdin's method, and our own script averages over energy, so counts and shares are approximate.", "A shell's centre is the mean energy of the middle 80% of its filled states, over all its element's atoms, and its marks are the means around their 10% and 90% points. Its count includes its share of the bonds, so a formally empty shell has one too.", "What a shell has below the lowest energy that is counted, as in the 2s bands of N, O and F, is left out, so its count can be short.", "In our tests against measurement (in arXiv:1505.05245 and arXiv:2007.11150), r²SCAN put the d states of Zn and Cd 1.6 to 3.2 eV too high.", "Energies are from the Fermi level, and states are counted down to −12 eV, or −17 for Zn 3d and Sb 5s. A shell may have gaps between its marks, so its centre is a mean and needn't be a level. Weight in a distant band can pull a mark far out, and the centre too.", "Densities of states are of both spins, and are converged to about 5%, except beside narrow peaks and in dips. Those at the Fermi level are averaged over about 0.1 eV, so beside a steep edge they take in its tail.", "The rest of the states lies in shells that aren't named, such as most elements' outer s, or in no orbital, as between the atoms. Most metals' empty p shells aren't projected on, so their neighbours' counts and shares take in part of that weight.", "The empty d shell of Sr is projected on for the shares, and not for the counts.", "The d shell of Sr is wide enough to take in part of the neighbours' states, so its weight at the Fermi level can be too high.", "These states are calculated without spin–orbit coupling, which would split Sb 5p.", "The remaining notes are on the crystal's structure and ground state.", "r²SCAN can give a metal moments that are too large, or that the real one lacks, and can choose the wrong order."], "caution": "The crystal's structure or ground state is in some doubt; see the notes after the results.", "values": {"filled_shells": {"Zn 3d": {"electrons_per_atom": 9.9, "centre_eV": -4.5, "lower_mark_eV": -5.5, "upper_mark_eV": -2.1}, "Sb 5s": {"electrons_per_atom": 0.6, "centre_eV": -7.71, "lower_mark_eV": -8.3, "upper_mark_eV": -4.8}, "Sb 5p": {"electrons_per_atom": 1.0, "centre_eV": -4.26, "lower_mark_eV": -5.7, "upper_mark_eV": -1.9}, "O 2p": {"electrons_per_atom": 5.2, "centre_eV": -1.85, "lower_mark_eV": -5.1, "upper_mark_eV": -0.4}}, "states_at_the_fermi_level_per_eV_per_atom": 0.5, "mean_states_per_eV_per_atom_in_ranges_from_the_fermi_level": {"−1.5 to 0 eV": 1.07, "−0.3 to 0 eV": 0.86, "0 to 0.3 eV": 0.32, "0 to 1.5 eV": 0.066}, "shares_at_the_fermi_level_percent": {"O 2p": 90, "Zn 3d": 6, "Sr 4d": 1, "the rest": 2}, "states_at_the_fermi_level_per_eV_per_atom_of_its_element": {"Sr 4d": 0.035, "Zn 3d": 0.3, "Sb 5s": 0.002, "Sb 5p": 0.012, "O 2p": 0.76}}, "structure": {"cell": {"a": 5.678, "c": 13.643}, "sites": [["Sr", "6c", 0, 0, 0.2491], ["Zn", "3a", 0, 0, 0], ["Sb", "3b", 0, 0, 0.5], ["O", "18f", 0.0068, 0.4557, 0.2485]], "relaxed_in": "r²SCAN", "starting_structure": "a calculated one from the Alexandria database"}, "ground_state": {"method": "r²SCAN", "program": "our DFT code", "energy_above_hull_meV_per_atom": 66, "magnetic_order": "ferromagnetic"}, "notes_on_the_results": {"notes": ["Within 1.5 eV of the Fermi level the density of states, per eV and atom and averaged over about 0.1 eV, is highest (1.32) at −0.55 eV. It stays above half of that from −2.73 to −0.08 eV, which reaches beyond those 1.5 eV. Within 1.5 eV of the Fermi level it is lowest (0.000) at the upper end of that range.", "The remaining notes are on the crystal's structure and ground state.", "The crystal's relaxation began in space group P-1 with 10 atoms in the primitive cell, and ended within 0.03 Å of the higher symmetry of space group R-3.", "The crystal's carriers and moments are those of holes in its anions' p bands. A functional without exact exchange spreads such holes too far, and so can a hybrid on the same symmetric structure. A real crystal would probably trap them, on single anions or in bonds between two, and not be a magnetic metal."]}, "run_times": {"this_property": ["Our DFT code, r²SCAN single point with density of states, 2 runs (10 atoms, 8×8×8 k-mesh, 14×14×14 k-mesh for the density of states, spin-polarised): 2.0 to 2.6 min each on 16 vCPUs.", "Of these, the runs added for the analysis of the shells (methods run: r²SCAN) used 33 vCPU-minutes.", "Of these, the runs added for the analysis of the Fermi level (methods run: r²SCAN) used 42 vCPU-minutes.", "A calculation may also rest on runs that weren't added for it."]}}